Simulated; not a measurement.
{"step": "cyclo[CCHCH(O)CHCHCH]* → cyclo[CCCH(O)CHCHCH]* + H*", "face": "Ru(10-15)", "about": "Part of a network of reactions for the thermal atomic layer deposition of Ru on itself. The slab was cut from the crystal at rev-vdW-DF2's lattice (a = 2.711, c = 4.276 Å), and is 7.2 Å thick, with its lowest 50% of atoms held. It has narrow (0001) terraces, between steps of both close-packed sorts. In rev-vdW-DF2's tests of this slab with Cl, CO and an adatom, a finer k-mesh than the energies' moved an energy of adsorption by up to 0.01 eV (0.6%), a wider cell (where the site was the same) by 0.01 eV (0.6%), and more held layers by 0.13 eV (7.0%), where the percentages are of those energies' mean size.", "method": "Plane-wave PAW DFT in our DFT code. rev-vdW-DF2 made the structures and vibrations, from starts that learned potentials proposed, and r²SCAN+rVV10, optB88-vdW and RPBE are single points on those structures. optB88-vdW is close kin to rev-vdW-DF2, so their agreement shows little, and RPBE has no dispersion, so it binds large fragments too weakly. A star marks what is adsorbed. Each fragment is alone in its cell on a clean face, where a film that grows is crowded and rough. Energies are electronic, with no zero-point energy unless they say so. The slab is Ru80, with its lowest 40 atoms held, in a cell of 1.35 nm² by 22.5 Å, with a dipole correction. Its k-mesh is 2×2 shifted for structures and 3×3 for energies, which are extrapolated from a Gaussian smearing of 0.2 eV. Each energy had a search for lower electronic states. rev-vdW-DF2's also tested for a magnet, and the other methods have spin only where it found one. Wavenumbers are with the slab held still, so by the reduced mass the stretch of a bond to one of its atoms is too low, by up to about half where that atom is much the lighter. Reactants and products are each at their lowest found, and apart, from runs that aren't among those timed here. Atoms count as bonded within 1.22 times the sum of their covalent radii plus 0.1 Å, and hollows of different stacking aren't told apart.", "search": "The learned potential PET-MAD began 18 scans and 40 guesses with the bonds half made, and refined the lowest, which it also tried at 24 other places. Another learned potential climbed from 32 copies of the lowest tops. DFT tried 1 of the lowest paths, and a lower one may exist. Moves between sites and conformers are taken to be faster than the step. One calculator jumped between all these structures, which is the likely cause of any warning on its trajectory's energy.", "known_errors": ["Against 15 barriers of small molecules on Ru, Rh, Ir and NiAl, derived from measurements (three are those of functionals that match molecular beams, one of them RPBE), the mean absolute error was 0.41 eV (46% of the mean size) in rev-vdW-DF2, 0.50 (55%) in r²SCAN+rVV10, 0.35 (39%) in optB88-vdW and 0.16 (18%) in RPBE. On average rev-vdW-DF2 put the 7 from the gas 0.56 eV (77%) too low, the 5 splittings on the surface 0.29 eV (31%) too low and the 3 recombinations 0.28 eV (22%) too high. In rev-vdW-DF2, 29 differences between them of over 0.2 eV (0.87 on average) were 58% off, and 86% had the right sign. So rev-vdW-DF2 missed our pass mark (0.2 eV and 25%, with differences under 50% off and 85% right in sign). RPBE met it. Trends between faces are barely tested. No measured case had a halogen, a precursor or a large ligand, or was on Mo or a silicide.", "A random 162 steps were searched again on PET-MAD alone, about three times as hard and from another seed. In rev-vdW-DF2 its top was over 0.1 eV lower (about 14% of a typical barrier) in 24, and that much higher in 11. Only 10 of the lower ones were converged saddles that lead to the products, and those were at most 0.5 eV lower.", "As a test of the program alone, VASP made r²SCAN+rVV10 single points on the same structures for 1099 steps of smaller fragments without spin. Its barriers differed from our DFT code's by a mean 0.004 eV (0.6% of their mean size), and by at most 0.03."], "outcome": "The top is a saddle that was converged on DFT's forces, with a negative curvature along its mode. DFT relaxations from its two sides gave the structures before and after it. Those could stop at 0.05 eV/Å, so either may be a shelf and no true minimum.", "top_above_the_reactants_eV": {"rev-vdW-DF2": 0.24, "r²SCAN+rVV10": 0.2, "optB88-vdW": 0.35, "RPBE": 0.35, "range": "0.15 eV, 53% of their mean size (0.15 eV without RPBE)"}, "reaction_energy_eV": {"rev-vdW-DF2": -0.45, "r²SCAN+rVV10": -0.53, "optB88-vdW": -0.37, "RPBE": -0.36, "range": "0.17 eV, 40% of their mean size (0.16 eV without RPBE)", "signs": "agree"}, "rates": {"about": "By transition-state theory, at kT/h over the highest in free energy of the top and the two sides, with no tunnelling, diffusion or count of equivalent paths. Where two fragments meet, a constant is per site, and is to be multiplied by both coverages. The adsorbate's atoms vibrate harmonically on a rigid slab, with imaginary modes and those under 50 cm⁻¹ raised to that, which understates the entropy of what is loosely bound.", "°C": [200, 300, 400], "forward": {"rev-vdW-DF2_zero_point_change_to_the_top_eV": -0.14, "rev-vdW-DF2_prefactor_over_the_top_at_300_°C_per_s": "9.5e+12", "log10_rate_constant_per_s": {"rev-vdW-DF2": [11.7, 12.0, 12.2], "r²SCAN+rVV10": [12.2, 12.4, 12.5], "optB88-vdW": [10.6, 11.1, 11.4], "RPBE": [10.6, 11.1, 11.4], "range": [1.6, 1.3, 1.1], "range_without_RPBE": [1.6, 1.3, 1.1]}}, "backward": {"rev-vdW-DF2_zero_point_change_to_the_top_eV": 0.0, "rev-vdW-DF2_prefactor_over_the_top_at_300_°C_per_s": "6.8e+12", "log10_rate_constant_per_s": {"rev-vdW-DF2": [5.4, 6.7, 7.7], "r²SCAN+rVV10": [5.0, 6.4, 7.4], "optB88-vdW": [5.2, 6.6, 7.5], "RPBE": [5.2, 6.6, 7.5], "range": [0.4, 0.3, 0.3], "range_without_RPBE": [0.4, 0.3, 0.3]}}}, "in_rev-vdW-DF2": {"apart": {"cyclo[CCHCH(O)CHCHCH]*": "O to 2 Ru; C to 1 Ru (×4); C to 3 Ru", "H*": "H to 2 Ru", "cyclo[CCCH(O)CHCHCH]*": "O to 2 Ru; C to 2 Ru (×2); C to 1 Ru (×3)"}, "along_the_path": {"before": {"eV_against_the_top_on_the_structures_mesh": -0.18, "parting_C4–H5_Å": 1.18, "bonded": "O to 2 Ru; C to 2 Ru (×2); H to 1 Ru; C to 1 Ru (×3)"}, "top": {"eV_against_the_top_on_the_structures_mesh": 0.0, "parting_C4–H5_Å": 1.55, "bonded": "O to 2 Ru; C to 2 Ru (×2); H to 1 Ru; C to 1 Ru (×3)"}, "after": {"eV_against_the_top_on_the_structures_mesh": -0.65, "parting_C4–H5_Å": 2.91, "bonded": "O to 2 Ru; C to 2 Ru (×2); H to 3 Ru; C to 1 Ru (×3)"}}, "at_the_top": {"bonds_to_the_slab_Å": {"O1–Ru(s)": [2.04, 2.24], "C4–Ru(s)": [2.15, 2.15], "H5–Ru(s)": [1.67], "C6–Ru(s)": [2.05, 2.24], "C7–Ru(s)": [2.35], "C9–Ru(s)": [2.37], "C11–Ru(s)": [2.12]}, "own_bonds_Å": {"O1–C2": 1.45, "C2–C4": 1.5, "C4–C6": 1.43, "C6–C7": 1.48, "C7–C9": 1.44, "C2–C11": 1.52, "C9–C11": 1.45}, "bader_charge_e": -1.29, "bader_charges_e": {"O1": -0.95, "C2": 0.48, "C4": -0.25, "C6": -0.28, "C7": -0.12, "C9": -0.13, "C11": -0.15}, "work_function_eV": {"clean": 4.87, "with_it": 4.44}, "d_band_centre_of_the_bonded_atoms_when_clean_eV": -1.44, "largest_move_of_a_slab_atom_Å": 0.17, "wavenumbers_cm-1": "822i 118 201 223 264 318 354 388 448 464 498 519 571 585 661 707 784 799 862 879 929 940 967 1077 1114 1221 1236 1258 1281 1328 1361 1799 2855 3014 3025 3047", "structure_Å": "O1 0.00 0.00 0.77; C2 -0.16 -1.28 1.43; H3 -0.70 -1.05 2.37; C4 -0.98 -2.19 0.55; H5 -2.42 -1.81 0.99; C6 -0.77 -3.61 0.47; C7 0.35 -4.27 1.16; H8 0.16 -5.24 1.62; C9 1.31 -3.38 1.77; H10 2.03 -3.80 2.48; C11 1.18 -1.94 1.72; H12 1.80 -1.39 2.43; Ru(s) -0.56 0.16 -1.39; Ru(s) 1.77 0.40 -0.16; Ru(s) -0.25 -2.54 -1.44; Ru(s) -2.63 -1.49 -0.64; Ru(s) -2.34 -4.20 -0.71; Ru(s) 2.22 -4.96 -0.09; Ru(s) 2.18 -2.25 -0.12"}}, "run_times": ["a search for a fragment's poses with the learned potential PET-MAD (92 atoms): 671 s on 16 vCPUs (Intel Xeon).", "a search for a step's saddles with the learned potential PET-MAD (92 atoms): 527 s on 16 vCPUs (AMD EPYC).", "rev-vdW-DF2 search for a saddle and its ends in our DFT code, with the learned potential PET-MAD choosing the steps (92 atoms): 504 s on 16 vCPUs (AMD EPYC).", "rev-vdW-DF2 relaxation of a slab in our DFT code (80 atoms): 45 s on 16 vCPUs (AMD EPYC).", "rev-vdW-DF2 single point on a slab in our DFT code, with a search for lower electronic states, 3 runs (80 to 92 atoms): 29 to 1,165 s each on 16 vCPUs (AMD EPYC, Intel Xeon).", "r²SCAN+rVV10 single point on a slab in our DFT code, with a search for lower electronic states, 2 runs (80 to 92 atoms): 156 to 563 s each on 16 vCPUs (AMD EPYC, Intel Xeon).", "optB88-vdW single point on a slab in our DFT code, with a search for lower electronic states, 2 runs (80 to 92 atoms): 54 to 71 s each on 16 vCPUs (AMD EPYC).", "RPBE single point on a slab in our DFT code, with a search for lower electronic states, 2 runs (80 to 92 atoms): 37 to 81 s each on 16 vCPUs (AMD EPYC).", "searches for saddles and their ends with a learned potential, and not DFT (92 atoms): 35 s on one shared H100.", "rev-vdW-DF2 force constants of an adsorbate by finite differences in our DFT code, 2 runs (92 atoms): 760 to 927 s each on 16 vCPUs (AMD EPYC, Intel Xeon)."]}